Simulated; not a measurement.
{"formula": "BaCu(TeO3)2", "space_group": "C2/c", "property": "phonon spectrum", "method": {"name": "harmonic phonons by finite displacements in r²SCAN", "program": "The DFT code for the forces and phonopy 4.13 for the dynamical matrices, with our own scripts for the force constants, their interpolation and the sums", "known_error": "In our tests of r²SCAN on magnetic insulators, mostly with a U, the highest optical frequency at Γ, without any longitudinal shift, was typically 1% from the measured one and at worst 35% (17 crystals), and the entropy, which lacks the spins' part, up to 22% too low (4). Those tests had phonopy's usual interpolation, and not this one, which hasn't been tested against measurement. It's least sure for the softest sound waves, which it can make too stiff or too soft, and so for the displacements, above all in layers, chains or molecules."}, "notes": ["The force constants are from frozen waves at 8 distinct wavevectors, on a superlattice that is at least 9 Å across.", "Its magnetic state has less symmetry than its space group, as has any distortion that comes with it, which can split modes, and where it makes two kinds of one named point, the softer is listed.", "The LO–TO splitting is from Born charges and ε∞ found by perturbation theory with PBEsol+U, on the crystal as relaxed in PBEsol+U, with a U of 7 eV on Cu, so the longitudinal modes and the highest frequency are less sure than the rest.", "The optical frequencies at Γ are without the shift of the longitudinal modes.", "On a superlattice under 10 Å across the displacements may be off by 5% or more, since it has few of the long waves on which they rest.", "The sums over the modes are given whether or not the crystal survives to each temperature, and leave out anharmonicity, thermal expansion and the spins' part.", "An instability between the calculated wavevectors could be missed, as could a weak one to a uniform strain.", "The Debye temperature is that of a Debye spectrum with the same mean frequency, and can lie far from the usual one, which rests on the sound waves.", "Wavevectors q are in the reciprocal axes of the conventional cell.", "The values leave out spin–orbit coupling.", "The remaining notes are on the crystal's structure and ground state.", "r²SCAN binds monovalent Cu in oxides too weakly against divalent Cu and the metal, by about 0.1 eV for each Cu atom in our test against measurement. So it makes Cu₂O unstable against CuO and Cu, though the real one is stable.", "r²SCAN can choose the wrong magnetic order, or give one to a crystal that really has none."], "caution": "The crystal's structure or ground state is in some doubt; see the notes after the results.", "values": {"has_imaginary_modes": false, "highest_frequency_cm-1": 791, "optical_frequencies_at_gamma_cm-1": [39, 43, 44, 51, 69, 72, 77, 77, 78, 92, 98, 101, 103, 116, 122, 123, 136, 144, 146, 150, 151, 177, 181, 196, 209, 215, 223, 236, 248, 258, 265, 268, 272, 314, 322, 324, 326, 376, 378, 452, 452, 486, 486, 509, 529, 613, 614, 614, 620, 692, 709, 709, 711, 755, 787, 787, 789], "highest_longitudinal_frequency_at_gamma_cm-1": 790, "frequencies_at_zone_boundary_cm-1": {"q = (0, 0, 1/2)": [21, 21, 26, 26, 40, 40, 59, 59, 69, 69, 83, 83, 96, 96, 102, 102, 121, 121, 141, 141, 144, 145, 153, 153, 181, 181, 201, 201, 221, 221, 240, 240, 263, 263, 270, 270, 322, 322, 325, 325, 377, 377, 452, 452, 486, 486, 529, 529, 614, 614, 620, 620, 707, 707, 710, 710, 787, 787, 789, 789], "q = (1, 0, 0)": [32, 37, 53, 59, 60, 62, 71, 73, 75, 95, 95, 100, 101, 106, 107, 112, 113, 117, 124, 125, 135, 136, 137, 143, 161, 165, 190, 203, 210, 218, 239, 254, 263, 266, 274, 277, 316, 324, 342, 343, 387, 388, 466, 466, 476, 486, 511, 521, 632, 632, 638, 639, 707, 715, 725, 728, 759, 762, 765, 766], "q = (1, 0, 1/2)": [36, 36, 52, 52, 64, 64, 71, 71, 83, 83, 97, 97, 106, 106, 111, 111, 116, 116, 121, 121, 136, 136, 140, 140, 163, 163, 195, 195, 216, 216, 245, 245, 266, 266, 276, 276, 320, 320, 342, 342, 387, 388, 466, 466, 481, 481, 516, 516, 632, 632, 639, 639, 710, 710, 727, 727, 760, 760, 766, 766], "q = (1/2, 1/2, 0)": [38, 46, 49, 53, 57, 71, 73, 74, 78, 79, 82, 86, 98, 102, 102, 106, 120, 126, 126, 129, 161, 165, 176, 188, 197, 197, 199, 200, 203, 211, 212, 221, 231, 247, 264, 267, 300, 312, 338, 348, 408, 411, 448, 458, 468, 478, 509, 516, 620, 640, 652, 680, 699, 714, 717, 737, 759, 764, 765, 770], "q = (1/2, 1/2, 1/2)": [42, 42, 51, 53, 61, 65, 70, 70, 80, 81, 85, 90, 95, 99, 103, 112, 119, 120, 128, 131, 161, 165, 178, 188, 196, 198, 199, 200, 202, 211, 215, 218, 232, 248, 264, 267, 301, 311, 338, 347, 409, 410, 449, 458, 470, 474, 512, 514, 620, 640, 652, 680, 699, 710, 721, 736, 759, 764, 765, 770]}, "dispersion_cm-1": {"(ζ, 0, 0)": {"ζ = 0": [0, 0, 0, 39, 43, 45, 51, 69, 72, 77, 77, 80, 92, 98, 101, 103, 121, 123, 130, 136, 146, 147, 150, 151, 177, 181, 196, 209, 215, 226, 236, 248, 264, 265, 272, 286, 315, 322, 324, 326, 376, 378, 452, 465, 486, 486, 509, 529, 613, 614, 620, 633, 709, 709, 711, 725, 755, 787, 787, 789], "ζ = 1/2*": [27, 37, 42, 46, 50, 57, 59, 70, 77, 81, 86, 87, 99, 104, 106, 106, 116, 118, 124, 127, 139, 139, 147, 147, 169, 170, 196, 198, 219, 219, 243, 249, 264, 264, 274, 281, 316, 322, 334, 334, 382, 386, 461, 465, 481, 487, 510, 525, 621, 623, 630, 636, 701, 715, 724, 725, 756, 771, 776, 776], "ζ = 1": [32, 37, 53, 59, 60, 62, 71, 73, 75, 95, 95, 100, 101, 106, 107, 112, 113, 117, 124, 125, 135, 136, 137, 143, 161, 165, 190, 203, 210, 218, 239, 254, 263, 266, 274, 277, 316, 324, 342, 343, 387, 388, 466, 466, 476, 486, 511, 521, 632, 632, 638, 639, 707, 715, 725, 728, 759, 762, 765, 766]}, "(0, ζ, 0)": {"ζ = 0": [0, 0, 0, 39, 44, 44, 51, 69, 77, 77, 78, 83, 92, 98, 101, 103, 116, 122, 124, 136, 144, 146, 150, 151, 177, 183, 196, 215, 215, 223, 236, 248, 258, 268, 269, 273, 314, 324, 326, 342, 376, 378, 452, 453, 486, 486, 509, 529, 613, 613, 614, 676, 692, 709, 711, 741, 755, 787, 788, 789], "ζ = 1/2*": [40, 43, 55, 56, 62, 65, 69, 74, 75, 81, 83, 92, 97, 99, 102, 114, 120, 122, 125, 129, 163, 163, 183, 184, 191, 194, 200, 200, 206, 208, 210, 220, 238, 246, 262, 268, 299, 313, 340, 348, 408, 412, 452, 455, 468, 477, 510, 516, 635, 636, 661, 662, 701, 711, 720, 735, 758, 764, 768, 769], "ζ = 1": [32, 37, 53, 59, 60, 62, 71, 73, 75, 95, 95, 100, 101, 106, 107, 112, 113, 117, 124, 125, 135, 136, 137, 143, 161, 165, 190, 203, 210, 218, 239, 254, 263, 266, 274, 277, 316, 324, 342, 343, 387, 388, 466, 466, 476, 486, 511, 521, 632, 632, 638, 639, 707, 715, 725, 728, 759, 762, 765, 766]}, "(0, 0, ζ)": {"ζ = 0": [0, 0, 0, 39, 43, 45, 51, 69, 72, 77, 77, 79, 92, 98, 101, 103, 118, 123, 136, 144, 146, 150, 150, 151, 181, 182, 196, 209, 215, 225, 236, 248, 258, 265, 269, 272, 322, 322, 324, 326, 376, 378, 452, 453, 486, 486, 528, 529, 613, 614, 620, 620, 705, 709, 709, 711, 787, 787, 789, 790], "ζ = 1/4*": [10, 13, 21, 31, 38, 49, 56, 61, 71, 73, 81, 81, 93, 98, 101, 103, 119, 123, 137, 144, 145, 146, 152, 152, 181, 181, 197, 206, 218, 224, 237, 245, 260, 265, 270, 272, 322, 322, 325, 326, 376, 378, 452, 453, 486, 486, 528, 529, 613, 614, 620, 620, 706, 708, 710, 711, 787, 787, 789, 789], "ζ = 1/2": [21, 21, 26, 26, 40, 40, 59, 59, 69, 69, 83, 83, 96, 96, 102, 102, 121, 121, 141, 141, 144, 145, 153, 153, 181, 181, 201, 201, 221, 221, 240, 240, 263, 263, 270, 270, 322, 322, 325, 325, 377, 377, 452, 452, 486, 486, 529, 529, 614, 614, 620, 620, 707, 707, 710, 710, 787, 787, 789, 789]}}, "density_of_states": {"bin_width_cm-1": 40, "percent_of_modes": [3, 13, 14, 8, 7, 8, 7, 3, 4, 2, 1, 5, 4, 0, 0, 4, 3, 4, 4, 6]}, "mean_frequency_cm-1": 308, "mean_frequency_by_element_cm-1": {"Ba": 88, "Cu": 212, "Te": 176, "O": 405}, "debye_temperature_of_the_mean_frequency_K": 591, "widest_gap_cm-1": 78, "branch_groups": [{"branches": 36, "range_cm-1": [0, 286], "kinetic_energy_percent": {"O": 41, "Te": 29, "Ba": 17, "Cu": 14}}, {"branches": 4, "range_cm-1": [299, 348], "kinetic_energy_percent": {"O": 92}}, {"branches": 2, "range_cm-1": [376, 413], "kinetic_energy_percent": {"O": 91}}, {"branches": 4, "range_cm-1": [448, 487], "kinetic_energy_percent": {"O": 86}}, {"branches": 2, "range_cm-1": [509, 533], "kinetic_energy_percent": {"O": 79, "Cu": 18}}, {"branches": 4, "range_cm-1": [611, 680], "kinetic_energy_percent": {"O": 90, "Te": 10}}, {"branches": 4, "range_cm-1": [692, 741], "kinetic_energy_percent": {"O": 91}}, {"branches": 4, "range_cm-1": [755, 791], "kinetic_energy_percent": {"O": 91}}], "zero_point_energy_meV_per_atom": 57.3, "vibrational_free_energy_meV_per_atom": {"50 K": 57, "100 K": 53, "200 K": 38, "298 K": 14, "600 K": -96, "1000 K": -297}, "vibrational_entropy_J_per_K_mol_atoms": {"50 K": 3.7, "100 K": 9.7, "200 K": 19.4, "298 K": 26.8, "600 K": 42.1, "1000 K": 54.3}, "isochoric_heat_capacity_J_per_K_mol_atoms": {"50 K": 6.0, "100 K": 11.2, "200 K": 16.9, "298 K": 19.9, "600 K": 23.3, "1000 K": 24.3}, "isochoric_specific_heat_at_298_K_J_per_g_K": 0.361, "mean_on_site_force_constant_N_per_m": {"Ba": 77, "Cu": 232, "Te": 511, "O": 205}, "rms_displacement_along_one_axis_at_298_K_Å": {"Ba": 0.117, "Cu": 0.108, "Te": 0.105, "O": 0.134}, "rms_displacement_along_one_axis_at_0_K_Å": {"Ba": 0.042, "Cu": 0.044, "Te": 0.038, "O": 0.066}, "rms_displacement_by_axis_at_298_K_Å": {"Ba": {"a": 0.116, "b": 0.131, "c": 0.101}, "Cu": {"a": 0.121, "b": 0.091, "c": 0.109}, "Te": {"a": 0.109, "b": 0.102, "c": 0.103}, "O": {"a": 0.148, "b": 0.127, "c": 0.123}}}, "structure": {"cell": {"a": 8.372, "b": 5.297, "c": 16.097, "beta": 90.08}, "sites": [["Ba", "4e", 0, 0.0359, 0.25], ["Cu", "4a", 0, 0, 0], ["Te", "8f", 0.1519, 0.4985, 0.4153], ["O", "8f", 0.0503, 0.187, 0.9016], ["O", "8f", 0.0342, 0.2964, 0.0709], ["O", "8f", 0.1882, 0.4373, 0.3042]], "relaxed_in": "r²SCAN", "starting_structure": "a calculated one from the Open Quantum Materials Database"}, "ground_state": {"method": "r²SCAN", "program": "dft", "energy_above_hull_meV_per_atom": 21, "magnetic_order": "antiferromagnetic"}, "notes_on_the_results": {"notes": ["For the interpolation, each force constant, apart from the dipoles' part, which is summed by Ewald's method, is shared among its pair's periodic images, with weights that fall as the seventh power of their distance, and the shares are then adjusted to meet Born and Huang's conditions of rotational invariance and zero stress. That leaves the modes at the superlattice's own wavevectors as they were calculated.", "The zone's boundary is listed only where a wave doubles the cell. The softest mode there has 45% of its kinetic energy on Te, 27% on Ba, 18% on O and 11% on Cu, and moves the atoms mostly along a.", "The forces are those of its calculated antiferromagnetic order at 0 K.", "The dispersion's lines are in the reciprocal axes of the conventional cell, and run from Γ up to the wave that doubles the primitive cell. A point with * is interpolated, which is least sure for the lowest branches, and can make a real mode imaginary, or an imaginary one real. At ζ = 0 the longitudinal modes have their shift for that direction. On a superlattice under 10 Å across, a low mode with * can be off by half or more, as one was in our test of HfVGe. The moments make some equivalent directions unlike. Each line is only one of those, and its indices don't say which.", "The remaining notes are on the crystal's structure and ground state.", "Without a U, the gap in r²SCAN of a compound with moments on an open d shell can be several times too narrow."]}, "run_times": {"this_property": ["r²SCAN single point, 288 runs (spin-polarised): from 35 s (40 atoms, 48 k-points) to 4.7 min (80 atoms, 24 k-points) on 16 vCPUs (AMD EPYC), summing to 8.1 h.", "PBEsol+U single point, 3 runs (40 atoms, spin-polarised): from 13 s (16 k-points) to 37 s (64 k-points) on 16 vCPUs (AMD EPYC), summing to 65 s.", "PBEsol+U search for the lowest filling of the orbitals (40 atoms, 6 k-points, spin-polarised, light settings): 48 s on 4 vCPUs (AMD EPYC).", "PBEsol+U relaxation (40 atoms, 16 k-points, spin-polarised, 7 steps): 28 s on 16 vCPUs (AMD EPYC).", "PBEsol+U single point with band energies, 2 runs (40 atoms, 64 k-points, spin-polarised): 52 s (bands at 30 k-points) and 55 s (bands at 60 k-points) on 16 vCPUs (AMD EPYC).", "PBEsol+U DFPT permittivity and Born charges with their ground state (40 atoms, 24 k-points, further k-points of its own for the field's response, spin-polarised): 3.0 min on 16 vCPUs (AMD EPYC).", "phonopy, phonon spectrum and thermal properties from given force constants (20 atoms): 8 s on 4 vCPUs (AMD EPYC).", "phonopy, phonon spectrum and thermal properties from given force constants (20 atoms): 59 s on 1 vCPU (Intel Xeon).", "phonopy, phonon density of states from given force constants (20 atoms): 19 s on 1 vCPU (Intel Xeon).", "phonopy, phonon dispersion from given force constants (20 atoms): 1 s on 1 vCPU (Intel Xeon).", "Together these used 131 vCPU-hours."]}}